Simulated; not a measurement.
{"formula": "Ba2(HF)3(AsF6)(BF4)2F", "space_group": "P6_3/mmc", "property": "lattice thermal conductivity", "of": {"temperature_K": 300}, "method": {"name": "harmonic phonons by finite displacements in r²SCAN", "program": "Our DFT code for the forces and phonopy 4.13 for the interpolation, with our own scripts for the force constants and sums", "known_error": "In our tests of r²SCAN, 11 of 136 crystals with a measured structure had an imaginary mode, and in 7 crystals whose lowest mode was at 20i to 73i cm⁻¹, VASP's lay within 9 cm⁻¹ of it."}, "notes": ["The remaining notes are on the crystal's structure and ground state.", "The gap of a halide in r²SCAN is typically 25 to 35% too narrow, by our tests."], "caution": "Some of these results are doubtful; see the notes after them.", "values": {"conductivity_W_per_m_K": null}, "structure": {"cell": {"a": 6.92, "c": 17.444}, "sites": [["Ba", "4f", "1/3", "2/3", 0.1236], ["B", "4f", "1/3", "2/3", 0.6105], ["As", "2a", 0, 0, 0], ["H", "6h", 0.1124, 0.2248, 0.25], ["F", "2b", 0, 0, 0.25], ["F", "4f", "1/3", "2/3", 0.5296], ["F", "6h", 0.1959, 0.3918, 0.25], ["F", "12k", 0.1182, 0.2364, 0.0577], ["F", "12k", 0.4435, 0.887, 0.6367]], "relaxed_in": "r²SCAN", "starting_structure": "a calculated one from the Materials Project"}, "ground_state": {"method": "r²SCAN", "program": "our DFT code", "energy_above_hull_meV_per_atom": 0, "magnetic_order": "none"}, "notes_on_the_results": {"notes": ["No conductivity was calculated, since the Boltzmann equation needs every phonon to be real.", "There are imaginary modes at 4 of the 4 wavevectors that were calculated. The lowest calculated mode is 47i cm⁻¹ at Γ. It has 100% of its kinetic energy on F, and moves the atoms mostly perpendicular to c. F moves furthest. So the crystal would distort at 0 K, unless zero-point motion prevents it. Heat can make such a structure stable, which harmonic phonons can't show."]}, "run_times": {"this_property": ["Our DFT code, r²SCAN single point (52 atoms, 24 k-points): 42 s on 4 vCPUs (AMD EPYC).", "Our DFT code, r²SCAN single point, 80 runs: from 15 s (52 atoms, 24 k-points) to 49 s (104 atoms, 12 k-points) on 16 vCPUs, summing to 42 min.", "Our DFT code, r²SCAN DFPT permittivity and Born charges with their ground state (52 atoms, 32 k-points, further k-points of its own for the field's response): 33 s on 16 vCPUs (AMD EPYC).", "phonopy, phonon spectrum and thermal properties from given force constants (52 atoms): 12 s on 4 vCPUs (AMD EPYC).", "phonopy, phonon density of states from given force constants (52 atoms): 5 s on 4 vCPUs (AMD EPYC).", "Together these used 11 vCPU-hours."]}}